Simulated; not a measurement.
{"formula": "SnSe", "space_group": "Pnma", "property": "relaxed structure and ground state", "method": {"name": "LDA", "program": "dft", "in_general": "The crystal is relaxed with density functional theory in a plane-wave PAW code, using LDA, the local density approximation, with spin. DFT starts from a learned potential's guess (PET-MAD or PET-OMat) where that lies near the starting structure, and from the starting structure too where the guess goes far. A few collinear magnetic orders are tried wherever a moment survives, and the relaxation keeps the starting symmetry unless such an order lowers it. All this is at 0 K, for perfectly ordered crystals, without zero-point energy, spin–orbit coupling, a Hubbard U or long-range dispersion forces.", "caveats": ["Its PAW files were made for PBE, and in tests two programs' LDA formation energies typically differed by 0.01 eV per atom, and by 0.02 in oxides."]}, "values": {"volume_Å3_per_atom": 25.13, "density_g_per_cm3": 6.53, "formation_energy_eV_per_atom": -0.432, "band_gap_eV": 0.37, "least_direct_gap_eV": 0.4, "magnetic_order": "none"}, "structure": {"cell": {"a": 11.319, "b": 4.117, "c": 4.315}, "sites": [["Sn", "4c", 0.1174, 0.25, 0.0944], ["Se", "4c", 0.3577, 0.25, 0.0245]], "relaxed_in": "LDA", "starting_structure": "a calculated one from the Materials Project", "before_relaxation": {"space_group": "Pnma", "cell": {"a": 11.664, "b": 4.126, "c": 4.701}, "sites": [["Sn", "4c", 0.1188, 0.25, 0.1234], ["Se", "4c", 0.3514, 0.25, 0.0092]]}}, "notes_on_the_results": {"notes": ["Relaxed SnSe: space group Pnma, 8 atoms in the primitive cell, 25.13 Å³ per atom, 6.53 g/cm³", "Neighbours: Sn has 6 Se (3 at 2.74 to 2.79 and 3 at 3.22 to 3.37 Å) and 2 Sn at 3.46 Å [1 more Se at 3.97 Å]. Se has 6 Sn (3 at 2.74 to 2.79 and 3 at 3.22 to 3.37 Å).", "The strongest bonds, judged by their lengths, form layers, and the shortest contact between those is Sn–Se at 3.37 Å.", "Formation energy: −0.432 eV per atom, from white Sn (space group I4_1/amd; LDA puts this form 18 meV per atom lower than grey Sn) and trigonal Se (space group P3_121).", "Magnetism: no moments survive from a start with parallel spins.", "Band gap (LDA): 0.37 eV, indirect, from a point near k = (0, 0, 0.43) to a point near k = (0, 0.32, 0). The least direct gap is 0.40 eV, at a point near k = (0, 0.32, 0). Here k is in the reciprocal axes of the conventional cell."]}, "run_times": {"this_calculation": ["LDA single point (8 atoms, 48 k-points, spin-polarised): 20 s on 4 vCPUs (Intel Xeon).", "LDA relaxation, 3 runs (8 atoms): from 68 s (196 k-points, 8 steps) to 1.9 min (80 k-points, 10 steps) on 4 vCPUs (Intel Xeon), summing to 4.4 min.", "LDA single point with band energies, 4 runs (8 atoms, 120 k-points): from 14 s (bands at 56 k-points) to 25 s (bands at 145 k-points) on 4 vCPUs (Intel Xeon), summing to 69 s.", "Together these used 24 vCPU-minutes."]}}